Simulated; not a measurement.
{"material": "amorphous SiO₂/largely crystalline HfO₂ with an oxide layer of 50% La and 50% Na", "family": "dipole layers between amorphous silica and largely crystalline hafnia", "design": {"dopant": "Na", "codopant": "La", "share": 50}, "added_cations_1e14_per_cm2": {"La": 3.63, "Na": 3.63}, "method": "Learned potentials made this structure. NEP89 quenched the two films, and PET-MAD relaxed them, and then, with every mass set to 25 u, melted the middle of the stack at 5000 K, held it at 3200 K for 4.5 ps, cooled it to 1400 K in 9 ps and then to 100 K, and relaxed it. r²SCAN at 500 eV (PAW, Γ point, dipole correction) then relaxed it for up to 12 steps, towards 0.12 eV/Å. Atoms tagged 0 stayed where the potentials put them, and those tagged 2 moved as one body. The undoped stacks' and crystalline oxides' values were calculated beforehand in the DFT code, with the same PAW files. A threshold shift is the vacuum step of a blank, which is the same stack with a layer of HfO₂, less this stack's.", "check_against_measurements": "This method missed its check: for six elements, differences between mean shifts were 0.32 V off, where 0.25 was allowed and predicting no change gives 0.44. That supports a large change's direction, and not its size. The other quantities are unchecked. No measured shift was compared for Na.", "limits": "There is no silicon channel, gate metal or fixed charge, and the layer was put at the interface by hand. The potentials have no explicit long-range electrostatics. PET-MAD's energies favour large dipoles more than r²SCAN's do, so it probably exaggerates differences between layers. The slab's free faces can set its gap. The melt's height is fixed by an assumed volume for each oxide, which the added thickness mostly repeats.", "note": "This is one small glass. Its step scatters from glass to glass by 0.6 to 1.2 V, depending on the layer, so only the mean of many is a prediction. A state's shares are as the DFT code divides it among the atoms, and another division would give other shares.", "zero_of_the_shifts": "The blank only adds HfO₂ to HfO₂, which should shift nothing, yet its vacuum step lies 0.26 ± 0.05 V from that of the stack with no layer, for an unknown cause. So the zero of these shifts is unsure by about that much, and those from the blank were mostly more negative than the measured ones.", "threshold_shift_of_all_cells_V": {"mean": -1.167, "standard_error": 0.083, "cells": 125, "mean_from_the_stack_with_no_layer": -0.897}, "r2SCAN": {"vacuum_step_hafnia_less_silica_eV": -0.518, "slab_gap_eV": 4.466, "highest_filled_state_shares": {"Si": 0.01, "O": 0.91, "Hf": 0.04, "La": 0.04, "Na": 0.0}, "lowest_empty_state_shares": {"Si": 0.06, "O": 0.51, "Hf": 0.16, "La": 0.17, "Na": 0.1}, "threshold_shift_V": -1.574, "largest_force_left_eV_per_angstrom": 0.043, "dopants": {"La": {"effective_coordination_number": 4.78, "oxygen_bond_angstrom": 2.366, "share_of_its_oxygens_on_Si": 0.44, "share_of_its_oxygens_on_Hf": 0.56}, "Na": {"effective_coordination_number": 4.46, "oxygen_bond_angstrom": 2.406, "share_of_its_oxygens_on_Si": 0.53, "share_of_its_oxygens_on_Hf": 0.53}}, "Si_O_Si_bridges": 44, "oxygens_on_one_Si": 8, "O_O_bonds": 0}, "structure_from_the_learned_potentials": {"cell_angstrom": [10.5, 10.5, 29.0], "elements": "Si O Si Si Si O O O O Si O O Si O O O O O Si O O Si O O Si Si O Si O Si O O O O Si O O Si O Si O O O Si Si O Si Si Si O Si O O O Si O O O O O O O O Si O O O O O Si O O O Hf Hf Hf Hf Hf Hf O Hf O Hf O O O O O Hf Hf O O O O Hf O O O Hf O O O O O Hf O O O O Hf Hf Hf Hf O O O O O O O O Hf O Hf O O O Hf O O O O Hf O O O O Hf O Hf O O Hf O La O La O Na La La O O O O Na Na O O Na", "tags": "1111011000111011111000110010011000100100011110010011110001100100001101111212212111112121222112222111121212112122121122111121122111221122222212221111111111111111", "positions_angstrom": [[9.738, 8.435, 13.018], [9.625, 9.897, 12.264], [6.927, 7.086, 13.7], [2.37, 7.455, 9.652], [8.864, 7.868, 6.523], [0.077, 2.312, 12.343], [1.746, 6.313, 10.617], [5.533, 2.681, 6.86], [7.373, 4.471, 6.22], [2.384, 2.802, 9.076], [3.147, 9.724, 12.976], [9.235, 3.81, 10.497], [5.481, 6.789, 11.016], [10.433, 10.126, 8.751], [4.627, 10.059, 10.691], [8.757, 0.888, 10.067], [8.313, 8.737, 10.422], [3.28, 1.712, 9.858], [7.727, 7.527, 9.51], [9.747, 3.645, 5.572], [7.304, 3.575, 8.665], [9.928, 2.061, 5.952], [6.622, 6.598, 12.148], [3.681, 3.441, 17.662], [4.35, 5.27, 8.98], [6.373, 3.944, 7.371], [2.431, 8.81, 10.522], [0.784, 9.171, 7.739], [3.167, 4.187, 8.861], [1.056, 6.291, 12.065], [0.584, 4.74, 12.179], [6.188, 0.344, 5.842], [8.029, 0.079, 7.687], [1.421, 7.861, 8.425], [0.166, 3.441, 11.244], [2.064, 2.247, 7.613], [4.922, 0.519, 8.194], [6.221, 1.571, 12.147], [10.311, 8.581, 6.602], [8.949, 4.845, 6.353], [3.718, 6.763, 9.06], [0.299, 8.618, 14.241], [8.293, 8.06, 13.603], [8.546, 4.529, 9.222], [4.676, 0.888, 9.789], [1.906, 10.106, 7.056], [2.13, 1.106, 6.479], [8.446, 10.18, 11.13], [5.07, 1.144, 6.694], [5.334, 5.141, 7.712], [3.627, 9.135, 11.599], [5.876, 8.053, 14.351], [5.807, 1.79, 10.557], [8.161, 5.984, 9.871], [7.746, 10.481, 6.081], [3.649, 1.097, 5.896], [9.071, 6.394, 5.848], [5.122, 5.278, 10.445], [7.245, 2.673, 12.773], [9.815, 1.931, 7.581], [0.899, 1.515, 5.481], [5.016, 1.395, 13.172], [9.45, 4.824, 7.91], [9.256, 0.728, 8.52], [8.181, 7.773, 8.008], [7.981, 8.925, 5.642], [4.327, 7.646, 11.708], [7.255, 0.212, 12.104], [8.751, 1.072, 5.364], [1.142, 7.253, 14.747], [6.146, 7.584, 9.756], [1.106, 3.123, 9.98], [7.306, 5.681, 14.405], [7.034, 8.976, 23.207], [5.184, 7.328, 18.204], [8.784, 6.392, 22.108], [5.282, 1.14, 22.105], [3.598, 4.669, 19.422], [5.282, 6.389, 22.109], [1.933, 2.121, 15.542], [7.02, 4.603, 19.369], [7.094, 0.783, 17.857], [8.601, 2.136, 17.288], [6.971, 6.07, 17.939], [1.781, 10.271, 23.576], [8.741, 1.101, 20.028], [0.037, 4.983, 21.629], [1.81, 6.198, 19.894], [0.033, 8.978, 23.208], [1.782, 6.39, 22.112], [0.029, 10.232, 21.623], [1.799, 3.641, 19.487], [8.905, 3.75, 18.866], [3.531, 10.228, 21.621], [0.033, 3.726, 23.21], [7.034, 2.253, 21.817], [1.78, 2.577, 23.633], [5.264, 6.055, 19.956], [8.505, 7.506, 18.56], [5.356, 1.446, 15.966], [8.709, 6.049, 20.003], [8.784, 7.827, 23.635], [0.023, 1.414, 17.912], [5.282, 10.268, 23.578], [7.192, 10.299, 19.567], [0.034, 7.509, 21.817], [3.549, 6.091, 17.873], [3.332, 0.884, 17.784], [8.781, 10.269, 23.582], [3.328, 10.261, 19.412], [8.784, 1.141, 22.107], [3.533, 8.976, 23.206], [0.036, 0.16, 19.498], [1.782, 7.83, 23.636], [5.231, 0.654, 19.753], [5.107, 8.78, 16.912], [7.035, 10.226, 21.622], [3.532, 7.502, 21.82], [6.694, 8.429, 19.14], [8.449, 7.963, 16.64], [1.85, 7.73, 16.11], [5.21, 2.058, 17.877], [0.032, 2.26, 21.815], [1.807, 2.588, 17.47], [10.43, 6.637, 18.139], [7.034, 7.503, 21.818], [8.78, 5.018, 23.579], [1.928, 7.391, 18.184], [9.077, 9.277, 19.204], [1.817, 0.94, 20.059], [5.283, 2.576, 23.632], [3.529, 4.976, 21.626], [0.137, 4.838, 19.28], [8.816, 3.162, 15.572], [7.03, 4.977, 21.624], [3.532, 2.253, 21.818], [5.281, 5.018, 23.582], [3.531, 3.725, 23.209], [8.784, 2.577, 23.635], [1.78, 1.142, 22.104], [5.312, 3.483, 19.613], [5.283, 7.828, 23.632], [7.033, 3.724, 23.207], [1.782, 5.02, 23.588], [6.835, 9.593, 15.796], [0.549, 4.16, 17.32], [3.562, 0.564, 14.804], [0.125, 6.032, 14.946], [7.804, 4.718, 12.177], [8.841, 5.432, 16.142], [9.073, 1.58, 13.84], [10.254, 7.266, 12.03], [1.947, 6.723, 13.37], [6.835, 3.343, 17.549], [1.316, 9.297, 18.637], [10.363, 9.474, 16.425], [1.222, 4.031, 14.522], [8.799, 0.563, 15.863], [3.614, 8.331, 19.117], [6.177, 3.344, 14.825]]}, "structure_after_r2SCAN": {"cell_angstrom": [10.5, 10.5, 29.0], "elements": "Si O Si Si Si O O O O Si O O Si O O O O O Si O O Si O O Si Si O Si O Si O O O O Si O O Si O Si O O O Si Si O Si Si Si O Si O O O Si O O O O O O O O Si O O O O O Si O O O Hf Hf Hf Hf Hf Hf O Hf O Hf O O O O O Hf Hf O O O O Hf O O O Hf O O O O O Hf O O O O Hf Hf Hf Hf O O O O O O O O Hf O Hf O O O Hf O O O O Hf O O O O Hf O Hf O O Hf O La O La O Na La La O O O O Na Na O O Na", "tags": "1111011000111011111000110010011000100100011110010011110001100100001101111212212111112121222112222111121212112122121122111121122111221122222212221111111111111111", "positions_angstrom": [[9.709, 8.307, 12.98], [9.631, 9.793, 12.263], [6.974, 6.868, 13.632], [2.351, 7.415, 9.641], [8.864, 7.868, 6.523], [0.033, 2.233, 12.317], [1.722, 6.236, 10.547], [5.533, 2.681, 6.86], [7.373, 4.471, 6.22], [2.384, 2.802, 9.076], [3.076, 9.579, 12.968], [9.215, 3.761, 10.478], [5.494, 6.756, 10.986], [10.433, 10.126, 8.751], [4.563, 10.014, 10.662], [8.758, 0.842, 10.077], [8.341, 8.678, 10.407], [3.297, 1.728, 9.862], [7.728, 7.494, 9.501], [9.747, 3.645, 5.572], [7.304, 3.575, 8.665], [9.928, 2.061, 5.952], [6.661, 6.504, 12.059], [3.453, 3.066, 17.582], [4.35, 5.27, 8.98], [6.373, 3.944, 7.371], [2.389, 8.744, 10.538], [0.784, 9.171, 7.739], [3.167, 4.187, 8.861], [1.044, 6.198, 11.999], [0.624, 4.64, 12.118], [6.188, 0.344, 5.842], [8.029, 0.079, 7.687], [1.421, 7.861, 8.425], [0.136, 3.357, 11.218], [2.064, 2.247, 7.613], [4.922, 0.519, 8.194], [6.205, 1.422, 12.153], [10.311, 8.581, 6.602], [8.949, 4.845, 6.353], [3.718, 6.763, 9.06], [0.251, 8.406, 14.23], [8.252, 7.954, 13.547], [8.55, 4.513, 9.216], [4.666, 0.862, 9.792], [1.906, 10.106, 7.056], [2.13, 1.106, 6.479], [8.458, 10.112, 11.124], [5.07, 1.144, 6.694], [5.334, 5.141, 7.712], [3.603, 9.064, 11.583], [5.83, 7.688, 14.323], [5.83, 1.713, 10.558], [8.156, 5.955, 9.85], [7.746, 10.481, 6.081], [3.649, 1.097, 5.896], [9.071, 6.394, 5.848], [5.121, 5.243, 10.429], [7.235, 2.479, 12.824], [9.815, 1.931, 7.581], [0.899, 1.515, 5.481], [4.943, 1.248, 13.099], [9.45, 4.824, 7.91], [9.256, 0.728, 8.52], [8.181, 7.773, 8.008], [7.981, 8.925, 5.642], [4.341, 7.601, 11.682], [7.22, 0.058, 12.072], [8.751, 1.072, 5.364], [1.124, 7.034, 14.67], [6.143, 7.558, 9.722], [1.074, 3.056, 9.949], [7.434, 5.443, 14.221], [6.812, 8.537, 23.106], [5.001, 6.944, 18.106], [8.562, 5.953, 22.007], [5.06, 0.701, 22.004], [3.378, 4.283, 19.331], [5.06, 5.95, 22.008], [1.64, 1.878, 15.438], [6.789, 4.224, 19.276], [6.877, 0.411, 17.784], [8.374, 1.795, 17.296], [6.778, 5.687, 17.827], [1.559, 9.832, 23.475], [8.516, 0.686, 19.93], [-0.185, 4.544, 21.527], [1.603, 5.795, 19.805], [-0.189, 8.54, 23.106], [1.56, 5.951, 22.011], [-0.192, 9.793, 21.522], [1.566, 3.251, 19.394], [8.702, 3.34, 18.836], [3.309, 9.788, 21.52], [-0.189, 3.287, 23.108], [6.812, 1.814, 21.716], [1.558, 2.138, 23.532], [5.06, 5.642, 19.849], [8.283, 7.121, 18.464], [5.204, 1.153, 15.916], [8.5, 5.652, 19.904], [8.562, 7.388, 23.534], [-0.173, 1.056, 17.852], [5.06, 9.83, 23.477], [6.966, 9.885, 19.468], [-0.188, 7.07, 21.716], [3.354, 5.71, 17.781], [3.106, 0.515, 17.659], [8.559, 9.83, 23.481], [3.099, 9.865, 19.286], [8.562, 0.702, 22.006], [3.311, 8.537, 23.105], [-0.178, -0.231, 19.41], [1.561, 7.391, 23.535], [5.001, 0.253, 19.652], [4.987, 8.459, 16.905], [6.813, 9.787, 21.521], [3.31, 7.063, 21.719], [6.496, 7.998, 19.119], [8.268, 7.59, 16.547], [1.784, 7.439, 16.07], [4.979, 1.681, 17.852], [-0.19, 1.821, 21.713], [1.559, 2.249, 17.405], [10.225, 6.271, 18.057], [6.812, 7.064, 21.717], [8.558, 4.579, 23.478], [1.746, 7.011, 18.117], [8.856, 8.922, 19.013], [1.608, 0.542, 19.959], [5.061, 2.138, 23.53], [3.307, 4.536, 21.525], [-0.09, 4.469, 19.221], [8.565, 2.878, 15.621], [6.808, 4.538, 21.522], [3.31, 1.814, 21.717], [5.059, 4.579, 23.48], [3.309, 3.286, 23.108], [8.562, 2.138, 23.534], [1.558, 0.703, 22.003], [5.069, 3.083, 19.555], [5.061, 7.389, 23.531], [6.811, 3.285, 23.106], [1.561, 4.58, 23.487], [6.675, 9.299, 15.719], [0.321, 3.828, 17.249], [3.397, 0.459, 14.742], [0.166, 5.756, 14.795], [7.59, 4.477, 12.076], [8.881, 5.163, 16.027], [9.095, 1.416, 13.897], [10.232, 7.159, 11.97], [1.963, 6.634, 13.279], [6.602, 2.962, 17.547], [1.121, 8.918, 18.549], [10.159, 9.14, 16.409], [1.3, 3.812, 14.289], [8.64, 0.267, 15.802], [3.416, 7.932, 19.032], [6.176, 3.071, 14.9]]}, "run_times": ["melt and quench of 2 cells with the learned potential PET-MAD, 64 runs (160 atoms): 2,275 to 6,032 s each on 4 vCPUs (AMD EPYC, Intel Xeon).", "r²SCAN relaxation, 125 runs (160 atoms): 146 to 963 s each on 16 vCPUs (AMD EPYC, Intel Xeon).", "HSE06 single point, 4 runs (160 atoms): 442 to 851 s each on 16 vCPUs (AMD EPYC, Intel Xeon)."]}